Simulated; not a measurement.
{"reaction": "[MoOF₄(H₂O)] + HF ⇌ [MoOF₄(HF)] + H₂O", "what": "Exchange of hydroxide, oxide or water for HF, to give Mo(VI) with 5 × fluoride, at a net charge of 0", "ligand": {"name": "fluoride", "as_a_neutral_molecule": "HF", "SMILES_without_its_movable_protons,_and_with_its_donors_numbered": "[F-:1]"}, "about": "An equilibrium in water at 25 °C and infinite dilution, of the sort that decides what wet etches, cleans and polishes dissolve and keep in solution. A complex here has one central atom, and is given in its lowest form found, with whatever number of bound waters that has. Ions and ligands are crossed to fill series, so many of these species would really precipitate, polymerise or react further, or form too slowly to be seen, and none of that is considered.", "series": ["Exchange of hydroxide, oxide or water for HF, to give M(VI) with 5 × fluoride, at a net charge of 0", "Exchange of hydroxide, oxide or water for L, with a charge of 0, to give Mo(VI) with 5 × L, at a net charge of 0", "Exchange of hydroxide, oxide or water for HF, to give Mo(VI) with n × fluoride, at a net charge of 0", "Exchange of hydroxide, oxide or water for HF, to give Mo(VI) with 5 × fluoride, at a net charge of q"], "method": {"solvent": "There are two models of the water, both inside a continuum. The fuller one gives each solute 12 explicit outer waters, beyond any that are bound to its centre. The other has no outer waters. The continuum has no hydrogen bonds, and hydrates small or highly charged ions too weakly, so without outer waters a reaction that neutralises charge is often too favourable by many powers of ten.", "structures": "The learned potential OrbMol-v2, with a cheap continuum and corrections from DFT, searched the number of bound waters, the donors, the protons' places, the shape and the conformation. The lowest forms were then relaxed in B3LYP-D4 by PySCF, in C-PCM water with SMD's radii, with def2-SVP on H to F, def2-TZVP on heavier atoms (less the main groups' f functions), and diffuse functions on N, chalcogens and halogens. They were ranked by their free energy in ωB97M-V, the main method, less 8 kJ/mol for each bound water, which is our estimate of its gain from outer waters. The lowest was given outer waters, as were any close second and any likely form with one or two more bound waters, which may last only among outer ones. The lowest of those was then taken, by that method and the potential's vibrations, or by DFT's own where those were in doubt. It's used in every method. The model with no outer waters uses the form from which that cluster was begun, which needn't be its own lowest. Except under its clusters, a species is described below as it is with no outer waters.", "outer_waters": "The learned potential searched about 250 arrangements of the outer waters on that form, and B3LYP-D4 relaxed the whole of the likeliest cluster in which the solute keeps its protons and ligands. Its vibrations are from one-sided differences of DFT's forces, less the potential's estimate of their anharmonic error. A solute X has the chemical potential of X(H₂O)₁₂, less that of (H₂O)₁₂ at a twelfth of the liquid's concentration. One minimum so stands for the liquid's many arrangements. Bound waters may come off as it relaxes, which leaves more than 12 outer ones, and those further ones are subtracted at water's own chemical potential. The solute's conformation isn't searched again among the waters, so it may keep an inner hydrogen bond that they would really open. A free ligand, or an ion with only water's ligands, usually has the mean of two or three independent searches. Any CCSD(T) value with outer waters is ωB97M-V's, plus what CCSD(T) changes in the reaction without them, in which each proton is for this counted as H₃O⁺ less H₂O. There is none if a species has another form among the waters.", "free_energies": "All methods share the terms for nuclear motion: a rigid rotor with B3LYP-D4's unscaled harmonic vibrations, from differences of its forces, with Grimme's free-rotor entropy for modes under about 100 cm⁻¹. Small imaginary wavenumbers, which waters' nearly free turns often give, count as real. The terms include the spin's multiplicity and the symmetry number, which for a complex and its clusters is that of its donors on the nearest ideal polyhedron, halved if it's chiral and its ligand isn't. A linear complex has the whole molecule's, if that is larger. Other forms, conformers and orbital degeneracy aren't counted. Solutes are at 1 mol/L, and water is the pure liquid.", "stand_ins": "So it searched again, with a closed-shell element standing in for the centre, for the outer waters of [MoOF₄(H₂O)], and for the outer waters of [MoOF₄(HF)]. DFT relaxed both results with the real element, and the second was taken if it was clearly lower or a new form.", "energies": "Final energies are single points by PySCF, in the def2-TZVPD basis with density fitting, in SMD's continuum of water at 25 °C, with SMD18's radii for Br and I and at least 2 Å for each metal. Elements past Kr have def2's scalar-relativistic core potentials, and there is no other relativity, no spin–orbit coupling and no counterpoise correction. The second continuum is C-PCM, with 1.2 times the van der Waals radii (1.32 Å for H, and at least 2.4 Å for metals) and no surface tensions. The values in a vacuum are on the same structures. There most ions with two or more negative charges don't bind their last electrons, which only the basis holds in. CCSD(T) is a composite estimate of its basis limit in a vacuum, with ωB97M-V's solvation energy added: Hartree–Fock in quadruple zeta, MP2's correlation extrapolated from triple and quadruple zeta (both by PySCF), and Psi4's DLPNO-CCSD(T) less its local MP2 in triple zeta, with its normal cut-offs, but for a tight one on pairs and looser ones on triples. The bases are jun-cc-pV(n+d)Z for H, B to F and Al to Cl, cc-pwCVnZ for the d block, and aug-cc-pwCVnZ less its highest diffuse shell for the heavier p block, with core potentials from Cu on. The d block's outer cores and the heavier p block's d shells are correlated, and other cores are frozen. On 14 small reactions of ours, the local approximation was 0.014 eV (0.6% of their mean size) from canonical CCSD(T) on average, and at most 0.04 eV (3%), and bound every complex a little too weakly. The local approximation can err more for a metal's oxo ions than for other species. On seven such reactions it was within 0.04 eV of canonical CCSD(T) for four, and off by 1.0, 2.2 and 2.3 powers of ten for the rest, the last being for HMnO₄'s pKa with no outer waters, which it puts at −2.0 against the canonical −4.3 (about 50% off).", "water": "With outer waters, a water molecule's chemical potential is the step from (H₂O)₁₂ to (H₂O)₁₃, by the means of about 16 searches of each. Without them, it's that of one molecule in the continuum, at 55.34 mol/L.", "properties": "Charges, spins and Wiberg's bond orders are of ωB97M-V's orbitals in SMD, in intrinsic atomic orbitals that are built on the free atoms' Hartree–Fock orbitals. The frontier levels are that calculation's too, where the lowest empty one is often a diffuse state, and the dipole is about the centre of mass.", "tests": "Of 464 species that were searched again with twice the starts, 13 came out over 14 kJ/mol lower with outer waters, which is 2.5 powers of ten in a constant, and 13 as much higher. The largest fall was 25 kJ/mol. Of 925 searches of outer waters on ions that had several, 1 ended over 25 kJ/mol above their middle one, or the lower of two. Such a stray is left out, but wouldn't be noticed in a complex with a ligand, which nearly always has only one. In 189 reactions with no outer waters, ωB97M-V/def2-QZVPPD was 2.9 kJ/mol from the main method on average (4.2% of their free energies' mean size). In 189 reactions with no outer waters, ωB97M-V by Psi4 was 0.9 kJ/mol from the main method on average (1.3% of their free energies' mean size).", "runs": "The runs below include those on rival forms, whose warnings needn't apply to the forms that are used."}, "no_value_with_outer_waters": "No cluster of [MoOF₄(HF)] lasted in DFT: in 5 attempts, a hydroxide or hydronium ion split off.", "results": [{"model": "with no outer waters", "equation": "[MoOF₄(H₂O)] + HF ⇌ [MoOF₄(HF)] + H₂O", "known_error": "We found too few measured constants of this sort to check it. As a rough guide, this is the check of our binding constants. Against 553 binding constants that were measured, or follow from measured constants, ωB97M-V's values with no outer waters were 9.3 powers of ten off on average (185% of their mean size), with a mean error of +9.3.", "log₁₀ K of exchange": {"ωB97M-V": -6.5, "PBE0-D3(BJ)": -6.5, "r²SCAN-D4": -6.3, "LC-ωPBE-D3(BJ)": -6.8, "CCSD(T)": -7.4}, "agreement": "The 5 methods agree in sign, and span 1.1, or 17% of ωB97M-V's value. They share the structures and the model of the water, whose errors aren't in that spread.", "in_another_continuum": {"ωB97M-V in C-PCM": -7.5}}], "free_energy's_parts_kJ_per_mol": {"ωB97M-V energy in a vacuum": 31.7, "ωB97M-V SMD solvation": 2.2, "B3LYP-D4 nuclear motion, with spin and symmetry": 3.2, "total with no outer waters": 37.1}, "species": [{"species": "[MoOF₄(H₂O)]", "spin": "singlet", "coordination_number": 6, "shape": "distorted octahedral", "opposite_each_other": ["F and F", "F and F", "H₂O and O"], "bonds_to_the_centre": [{"donor": "F", "B3LYP-D4_lengths_Å": [1.868, 1.868, 1.87, 1.871], "ωB97M-V_bond_orders": [0.71, 0.7, 0.7, 0.7]}, {"donor": "O", "B3LYP-D4_lengths_Å": [1.657], "ωB97M-V_bond_orders": [2.0]}, {"donor": "H₂O", "B3LYP-D4_lengths_Å": [2.331], "ωB97M-V_bond_orders": [0.18]}], "ωB97M-V_charges_e": {"Mo": 2.18, "F, on average": -0.48, "H₂O": 0.13, "O": -0.39}, "most_positive_proton": {"on": "O", "ωB97M-V_charge_e": 0.442, "B3LYP-D4_bond_length_Å": 0.972}, "ωB97M-V_levels_eV": {"highest filled": -12.691, "lowest empty": -2.172}, "ωB97M-V_dipole_D": 4.85, "ωB97M-V_SMD_solvation_energy_kJ_per_mol": -49.1, "CCSD_T1_diagnostic": 0.0229, "B3LYP-D4_zero_point_energy_kJ_per_mol": 95.6, "symmetry_number": 4, "searched": {"relaxations by the learned potential": 352, "constitutions ranked by DFT": 12, "forms that DFT began to relax": 7}, "its_clusters_with_outer_waters": [{"hydrogen_bonds_given_to_the_outer_waters": 2, "hydrogen_bonds_taken_from_them": 3, "ωB97M-V_charge_on_them_e": 0.14, "B3LYP-D4_bonds_to_the_centre_Å": {"F": [1.867, 1.869, 1.88, 1.888], "O": [1.665], "H₂O": [2.218]}, "ωB97M-V_chemical_potential_less_that_with_no_outer_waters_kJ_per_mol": 15.7}]}, {"species": "HF", "spin": "singlet", "most_positive_proton": {"on": "F", "ωB97M-V_charge_e": 0.511, "B3LYP-D4_bond_length_Å": 0.936}, "ωB97M-V_most_negative_donor's_charge_e": -0.51, "ωB97M-V_levels_eV": {"highest filled": -14.327, "lowest empty": 2.126}, "ωB97M-V_dipole_D": 2.17, "ωB97M-V_SMD_solvation_energy_kJ_per_mol": -17.9, "CCSD_T1_diagnostic": 0.01, "B3LYP-D4_zero_point_energy_kJ_per_mol": 23.4, "symmetry_number": 1, "searched": {"relaxations by the learned potential": 88, "constitutions ranked by DFT": 1, "forms that DFT began to relax": 1}, "its_clusters_with_outer_waters": [{"hydrogen_bonds_given_to_the_outer_waters": 1, "hydrogen_bonds_taken_from_them": 2, "ωB97M-V_charge_on_them_e": 0.17, "ωB97M-V_chemical_potential_less_that_with_no_outer_waters_kJ_per_mol": -12.1}, {"hydrogen_bonds_given_to_the_outer_waters": 1, "hydrogen_bonds_taken_from_them": 1, "ωB97M-V_charge_on_them_e": 0.16, "ωB97M-V_chemical_potential_less_that_with_no_outer_waters_kJ_per_mol": -9.1}, {"hydrogen_bonds_given_to_the_outer_waters": 1, "hydrogen_bonds_taken_from_them": 2, "ωB97M-V_charge_on_them_e": 0.17, "ωB97M-V_chemical_potential_less_that_with_no_outer_waters_kJ_per_mol": -8.6}]}, {"species": "[MoOF₄(HF)]", "spin": "singlet", "coordination_number": 6, "shape": "distorted octahedral", "opposite_each_other": ["F and F", "F and F", "HF and O"], "bonds_to_the_centre": [{"donor": "F", "B3LYP-D4_lengths_Å": [1.86, 1.862, 1.862, 1.862], "ωB97M-V_bond_orders": [0.72, 0.72, 0.72, 0.72]}, {"donor": "HF", "B3LYP-D4_lengths_Å": [2.51], "ωB97M-V_bond_orders": [0.09]}, {"donor": "O", "B3LYP-D4_lengths_Å": [1.647], "ωB97M-V_bond_orders": [2.01]}], "ωB97M-V_charges_e": {"Mo": 2.19, "F, on average": -0.47, "HF": 0.06, "O": -0.38}, "most_positive_proton": {"on": "F", "ωB97M-V_charge_e": 0.527, "B3LYP-D4_bond_length_Å": 0.943}, "ωB97M-V_levels_eV": {"highest filled": -13.72, "lowest empty": -2.368}, "ωB97M-V_dipole_D": 2.71, "ωB97M-V_SMD_solvation_energy_kJ_per_mol": -34.0, "CCSD_T1_diagnostic": 0.0229, "B3LYP-D4_zero_point_energy_kJ_per_mol": 60.6, "symmetry_number": 4, "searched": {"relaxations by the learned potential": 352, "constitutions ranked by DFT": 13, "forms that DFT began to relax": 5}, "B3LYP-D4_harmonic_wavenumbers_cm⁻¹": "68 122 131 146 165 207 215 253 288 292 305 500 577 649 652 673 1078 3815", "B3LYP-D4_atoms_Å": "Mo 0.000 0.000 0.000; F 1.759 0.186 -0.581; F 1.099 1.117 1.961; F -1.401 0.149 1.218; F -0.203 1.822 -0.314; F 0.588 -1.453 1.004; O -0.729 -0.701 -1.300; H 1.553 0.600 2.607"}], "run_times": ["a search by a learned potential (OrbMol-v2, with a cheap continuum), with single points by B3LYP-D4 in C-PCM water in PySCF, 4 runs (2 to 14 atoms): 18 to 102 s each on 8 vCPUs (AMD EPYC, Intel Xeon).", "relaxation of the likeliest forms by B3LYP-D4 in C-PCM water, in PySCF, 2 runs (11 to 12 atoms): 97 to 139 s each on 8 vCPUs (AMD EPYC, Intel Xeon).", "a search by a learned potential (OrbMol-v2, with a cheap continuum), with single points and forces by B3LYP-D4 in C-PCM water in PySCF, 2 runs (14 to 15 atoms): 148 to 188 s each on 8 vCPUs (AMD EPYC).", "relaxation of the likeliest forms by B3LYP-D4 in C-PCM water, in PySCF, 2 runs (2 to 3 atoms): 16 to 17 s each on 4 vCPUs (AMD EPYC).", "vibrations by B3LYP-D4 in C-PCM water, in PySCF, 4 runs (2 to 9 atoms): 5 to 208 s each on 4 vCPUs (AMD EPYC).", "def2-TZVPD single points in PySCF, in four functionals in SMD water, and in ωB97M-V also in C-PCM and a vacuum, 5 runs (2 to 9 atoms): 9 to 236 s each on 4 vCPUs (AMD EPYC, Intel Xeon).", "a search for forms with more bound waters by a learned potential (OrbMol-v2, with a cheap continuum), with single points by B3LYP-D4 in C-PCM water in PySCF, 2 runs (11 to 12 atoms): 27 to 29 s each on 8 vCPUs (AMD EPYC).", "a search of outer waters by a learned potential (OrbMol-v2, with a cheap continuum), 5 runs (38 to 45 atoms): 374 to 917 s each on 32 vCPUs (AMD EPYC, Intel Xeon).", "relaxation with outer waters by B3LYP-D4 in C-PCM water, in PySCF, 7 runs (38 to 45 atoms): 313 to 729 s each on 16 vCPUs (AMD EPYC, Intel Xeon).", "a search of outer waters by a learned potential (OrbMol-v2, with a cheap continuum), with a closed-shell stand-in for the centre, 2 runs (44 to 45 atoms): 822 to 1,202 s each on 32 vCPUs (AMD EPYC).", "vibrations with outer waters by B3LYP-D4 in C-PCM water, in PySCF, 5 runs (38 to 45 atoms): 856 to 1,177 s each on 32 vCPUs (AMD EPYC, Intel Xeon).", "def2-TZVPD single points in PySCF, in three functionals in SMD water (45 atoms): 980 s on 16 vCPUs (Intel Xeon).", "def2-TZVPD single points in PySCF, in three functionals in SMD water, 3 runs (38 atoms): 551 to 857 s each on 8 vCPUs (AMD EPYC, Intel Xeon)."]}